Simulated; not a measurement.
{"formula": "CePN3", "space_group": "Cmcm", "property": "refractive index and optical absorption", "method": {"name": "r²SCAN by independent particles, moved to HSE06's gap, without excitons, local fields, phonons or spin–orbit coupling", "program": "dft", "known_error": "In our tests on 54 crystals with direct gaps over 1.2 eV, it missed the refractive index measured below the gap by 3% on average, while Abbe numbers were about a quarter too high, and absorption near the edge was often only half the measured."}, "notes": ["Local fields, which are strong in a molecule or a molecular ion, would lower the index most along its bonds, and can halve the birefringence. r²SCAN misplaces the f levels of Ce, so the transitions from or to them are unreliable.", "The onsets share the error of HSE06's gap. In our three tests on gaps that end in an empty f level, HSE06 without spin–orbit coupling lay 0 to 1.1 eV above the measured optical gap.", "The remaining notes are on the crystal's structure and ground state.", "The gap in r²SCAN is typically 20 to 30% too narrow, by our tests."], "caution": "Some of these results are doubtful; see the notes after them.", "values": {"refractive_index_at_long_wavelengths": 2.57, "electronic_permittivity": 6.63, "refractive_index_at_589_nm": 2.85, "refractive_index_at_589_nm_by_polarisation": {"along a": 2.78, "along b": 2.84, "along c": 2.93}, "birefringence_at_long_wavelengths": 0.113, "birefringence_at_589_nm": 0.154, "abbe_number": null, "onset_of_direct_absorption_at_1_per_μm_eV": 2.63, "onset_above_band_gap_eV": 0.16, "onset_of_direct_absorption_at_10_per_μm_eV": 2.76, "direct_absorption_at_589_nm_per_μm": 0, "efficiency_of_an_ideal_solar_cell_0.5_μm_thick_by_direct_absorption_percent": 9.6}, "structure": {"cell": {"a": 11.948, "b": 6.876, "c": 9.627}, "sites": [["Ce", "4a", 0, 0, 0], ["Ce", "8e", 0.3278, 0, 0], ["P", "4c", 0, 0.4132, 0.25], ["P", "8g", 0.1251, 0.79, 0.25], ["N", "4c", 0, 0.8914, 0.25], ["N", "8f", 0, 0.3076, 0.1006], ["N", "8g", 0.1135, 0.5509, 0.25], ["N", "16h", 0.1784, 0.156, 0.6024]], "relaxed_in": "r²SCAN", "starting_structure": "a guess, made by putting other elements into another crystal's structure, and relaxing or resizing it with learned potentials"}, "ground_state": {"method": "r²SCAN", "program": "dft", "energy_above_hull_meV_per_atom": 0, "magnetic_order": "none"}, "notes_on_the_results": {"notes": ["Every transition is moved up by 1.16 eV, which makes the least direct gap 2.49 eV, as in HSE06. That is also its band gap, to within 0.02 eV.", "The transition across r²SCAN's least direct gap, at Γ, is forbidden or nearly so: its Kane energy 2|p|²/m is under 0.01 eV. No transition at that point up to 3.0 eV higher has a mean Kane energy of 1 eV.", "The polarisations' onsets lie close together: their spread, from where one reaches 1 per μm to where all do, is 0.04 eV.", "Up to 9 eV, the mean ε₂, smoothed by 0.1 eV, has a peak of 8.8 at 3.6 eV.", "The mean index rises by 0.3935 from 656 to 486 nm, for an Abbe number of 4.7, which doesn't count, since the crystal absorbs at or near those wavelengths.", "Sunlight (AM1.5G) offers 6.5 mA/cm² above the band gap of 2.47 eV, of which a film 500 nm thick on a mirror, with no reflection at its front, absorbs 4.8. With only the radiative loss of a perfect absorber with that gap, a film's efficiency would be 9.6%.", "Spin–orbit coupling, which is left out, narrows the band gap by 0.07 eV, and may move the onsets by as much."]}, "run_times": {"this_property": ["HSE06 single point with band energies (30 atoms, 48 k-points, bands at 5 k-points): 4.6 min on 16 vCPUs (AMD EPYC).", "r²SCAN single point with independent-particle optics (30 atoms, 48 k-points, 255 bands, k·p interpolation between the k-points): 5.2 min on 4 vCPUs (Intel Xeon).", "r²SCAN single point with independent-particle optics (30 atoms, 48 k-points, 1 k-point for the optics, 110 empty bands): 75 s on 4 vCPUs (Intel Xeon).", "Together these used 99 vCPU-minutes."]}}